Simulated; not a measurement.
{"formula": "ZrWMn", "space_group": "Imma", "property": "magnetic moments under pressure", "method": {"name": "r²SCAN, from cells of slightly less and more volume with the shape and atoms relaxed, at 0 K", "program": "dft", "known_error": "In our tests of r²SCAN on three strongly magnetic metals, the net moment's fall with pressure was within 12% of the measured one in two of them, but three times too small in YFe₂, and in 29 crystals whose d ln m/d ln V was 1 or more, another meta-GGA found no magnetic order in half, and typically differed by a factor of two in the rest."}, "notes": ["r²SCAN can give V, Cr or Mn moments that are too large, or that the real metal lacks, and may then make it far too soft. In one test, on ten metals in which a third or more of the atoms were of those elements and had at least 1 μB, three bulk moduli were 24 to 43% below the measured ones, and the rest within 18%.", "The values leave out spin–orbit coupling.", "The remaining notes are on the crystal's structure and ground state.", "r²SCAN can give a metal moments that are too large, or that the real one lacks, and can choose the wrong order."], "values": {"log_moment_slope_with_log_volume": 2.03, "hydrostatic_bulk_modulus_GPa": 167}, "structure": {"cell": {"a": 5.188, "b": 5.291, "c": 7.388}, "sites": [["Zr", "4e", 0, 0.25, 0.6258], ["W", "4c", 0.25, 0.25, 0.25], ["Mn", "4a", 0, 0, 0]], "relaxed_in": "r²SCAN", "starting_structure": "a calculated one, made by putting other elements into a structure from the Materials Project or the Crystallography Open Database and relaxing it with the learned potential PET-OMat"}, "ground_state": {"method": "r²SCAN", "program": "dft", "energy_above_hull_meV_per_atom": 72, "magnetic_order": "antiferromagnetic"}, "notes_on_the_results": {"notes": ["With 2% less and more volume (steps of 0.02 in ln V), and the shape and atoms relaxed, in the same magnetic order, the pressure changes by +3.50 and −3.19 GPa, which is a bulk modulus of 167 GPa. Each 1% of volume changes a by 0.23%, b by 0.36% and c by 0.41%.", "The integral of the spin density's size, which is 1.09 μB per atom, changes by −4.06% when squeezed and by +4.07% when stretched, so d ln m/d ln V is 2.03."]}, "run_times": {"this_property": ["r²SCAN relaxation in a fixed cell, 6 runs (12 atoms, 420 k-points, spin-polarised): from 20 s (1 step) to 31 s (2 steps) on 16 vCPUs (AMD EPYC), summing to 2.7 min."]}}